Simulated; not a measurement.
{"formula": "C9H20Br5N", "space_group": "I-4", "property": "large polarons", "method": {"name": "r²SCAN+rVV10, by Fröhlich's model and Feynman's solution of it, from the band masses, the Born charges and the vibrations at Γ, with the response to a field in r²SCAN", "program": "dft", "known_error": "In our tests on six simple semiconductors and halides, the electrons' coupling lay within 20% of the value that follows from measurements in five (listed by Devreese, arXiv:cond-mat/0004497) and was half of it in CuCl (whose measured phonon we took from memory), and holes, edges of d or f bands and compounds of Pb, Bi or Po weren't tested."}, "notes": ["Spin–orbit coupling is left out. Where an edge is made of the levels of Br, other than s levels, it can change that carrier's mass severalfold, and the other values change with the mass.", "Masses are in electron masses, at the polar phonons' energy from each band edge, and α is the Fröhlich coupling. The model leaves out short-range forces, which can trap a carrier whatever its α.", "Here k is in the reciprocal vectors of the cell that is given.", "The remaining notes are on the crystal's structure and ground state.", "In a crystal of molecules, the gap in r²SCAN+rVV10 was typically 35 to 45% narrower than by G₀W₀ in our tests."], "caution": "Some of these results are doubtful; see the notes after them.", "structure": {"cell": {"a": 8.029, "c": 12.366}, "sites": [["C", "2a", 0, 0, 0], ["C", "8g", 0.0174, 0.2208, 0.649], ["C", "8g", 0.109, 0.1116, 0.5689], ["H", "8g", 0.0306, 0.8021, 0.39], ["H", "8g", 0.0566, 0.8503, 0.7068], ["H", "8g", 0.0619, 0.6868, 0.6097], ["H", "8g", 0.1124, 0.2878, 0.6949], ["H", "8g", 0.1782, 0.1886, 0.5122], ["N", "2b", 0, 0, 0.5], ["Br", "2c", 0, 0.5, 0.25], ["Br", "8g", 0.0116, 0.8015, 0.0928]], "relaxed_in": "r²SCAN+rVV10", "starting_structure": "a measured one from the Crystallography Open Database"}, "values": {"electron_frohlich_coupling": 3.12, "electron_polaron_binding_meV": 45, "electron_polaron_mass_m_e": 1.7, "hole_frohlich_coupling": 5.94, "hole_polaron_binding_meV": null, "hole_polaron_mass_m_e": null, "mean_longitudinal_polar_phonon_meV": 14}, "ground_state": {"method": "r²SCAN+rVV10", "program": "dft", "energy_above_hull_meV_per_atom": 114, "magnetic_order": "none"}, "notes_on_the_results": {"notes": ["ε∞ is 3.14 and ε₀ is 4.60, and 1/ε∞ − 1/ε₀, as a mean over directions, is 0.101. The longitudinal polar modes that screen most lie between 9 and 23 meV.", "Electrons, at Γ: the conductivity mass is 0.88, and α uses ⟨√m⟩² = 0.90. Summed over the polar modes, α is 3.12, and with a mean phonon of 14 meV the length √(ħ/2mω) is 17.5 Å. The polaron is bound by 45.2 meV, and its mass is 1.7.", "Holes, at the zone-boundary point k = (0.5, 0.5, 0): the conductivity mass is 2.7, and α uses ⟨√m⟩² = 3.2. Summed over the polar modes, α is 5.94, and with a mean phonon of 14 meV the length √(ħ/2mω) is 9.2 Å. The polaron is bound by 92.0 meV, and its mass is 46. With the band's anisotropy, the coupling is taken to add to the polaron's mass as α = 7.22 would in a round band. By direction and band, the masses run from about 2.0 to 13 or more, so one mass stands for them only roughly. The polaron's binding and mass count as no value, since so strongly coupled a carrier may well trap itself and hop, which a large polaron's model doesn't describe. At 0.55 Å⁻¹ from this edge the band is still within 0.02 eV of it, where even the heaviest fitted mass would put it 0.09 eV away. So the band is flatter along that way than the model takes it to be, or has another valley there, and these carriers' values are rough.", "The lowest vibration at Γ, at 49 cm⁻¹, is too near zero to tell whether the crystal would distort."]}, "run_times": {"this_property": ["r²SCAN+rVV10 finite-difference Γ-point phonons with their ground state (35 atoms, 3×3×3 k-mesh): 5.5 min on 16 vCPUs (Intel Xeon).", "r²SCAN DFPT permittivity and Born charges with their ground state (35 atoms, 3×3×3 k-mesh, further k-points of its own for the field's response): 24 s on 16 vCPUs (Intel Xeon).", "r²SCAN+rVV10 single point with band energies, 2 runs (35 atoms, 3×3×3 k-mesh): 17 s (bands at 91 k-points) and 19 s (bands at 49 k-points) on 16 vCPUs (Intel Xeon).", "Together these used 1.7 vCPU-hours."]}}